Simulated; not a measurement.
{"formula": "W3MoTe6Se2", "space_group": "P-6m2", "property": "relaxed structure and formation energy", "method": {"name": "r²SCAN+rVV10", "program": "our DFT code", "known_error": "On layered crystals in our tests, it missed measured formation enthalpies by 0.08 eV per atom and volumes by 1.9% on average. Its competing phases and elements may have used any of our builds. Put on one zero, their energies agreed within 0.13 meV per atom in nine of ten, but about one magnetic run in fifty ended in another state."}, "notes": ["A learned potential took the relaxation's first steps, and DFT finished it. No distortion of lower symmetry was looked for, except any that an order of spins or orbitals brings, so the crystal may be unstable against one.", "The hull is built from a list of measured and predicted phases of these elements, in the same method. Most of those were relaxed by a learned potential and then loosely by DFT, which in a few left the potential's cell as it was.", "In our tests the cohesive energies of 22 transition metals missed by 0.4 eV per atom on average, and a compound carries its elements' errors in proportion.", "A label such as W1 counts that element's sites, in the structure's order.", "The formation energy is relative to bcc W, bcc Mo, trigonal Te and trigonal Se.", "With spin–orbit coupling a gap in r²SCAN+rVV10 is usually too narrow, so it needn't be nearer the real one than the gap without."], "caution": "Some of these results are doubtful; see the notes after them.", "structure": {"cell": {"a": 3.478, "c": 27.865}, "sites": [["W", "1a", 0, 0, 0], ["W", "2h", "1/3", "2/3", 0.2572], ["Mo", "1b", 0, 0, 0.5], ["Te", "2g", 0, 0, 0.1918], ["Te", "2g", 0, 0, 0.3227], ["Te", "2h", "1/3", "2/3", 0.0654], ["Se", "2h", "1/3", "2/3", 0.4424]], "relaxed_in": "r²SCAN+rVV10", "before_relaxation": {"source": "a calculated one from the Alexandria database", "space_group": "P-6m2", "cell": {"a": 3.497, "c": 29.488}, "sites": [["W", "1a", 0, 0, 0], ["W", "2h", "1/3", "2/3", 0.2562], ["Mo", "1b", 0, 0, 0.5], ["Te", "2g", 0, 0, 0.1937], ["Te", "2g", 0, 0, 0.3187], ["Te", "2h", "1/3", "2/3", 0.0625], ["Se", "2h", "1/3", "2/3", 0.4452]]}}, "values": {"formation_energy_eV_per_atom": -0.229, "energy_above_hull_meV_per_atom": 59, "cohesive_energy_eV_per_atom": 4.53, "band_gap_eV": 0.15, "gap_is_direct": true, "least_direct_gap_eV": 0.15, "density_g_per_cm3": 8.94, "volume_Å3_per_atom": 24.33, "magnetic_order": "none", "formation_energy_with_spin_orbit_eV_per_atom": -0.205, "band_gap_with_spin_orbit_eV": 0.0, "states_at_fermi_level_with_spin_orbit_per_eV_per_atom": 0.015, "dimensions_of_bonding": 2, "is_polar": false, "nearest_neighbours_Å": {"Mo–Se": 2.57, "W–Te": 2.71}, "neighbours": {"W1 and W2": "6 Te at 2.71 Å and 6 W at 3.48 Å [WTe₆ trigonal prism]", "Mo": "6 Se at 2.57 Å [MoSe₆ trigonal prism]", "Te1, Te2 and Te3": "3 W at 2.71 Å", "Se": "3 Mo at 2.57 Å"}, "shortest_distances_of_other_pairs_Å": {"Mo–Mo": 3.48}, "lowest_mixture_of_other_formulas": [{"formula": "WTe2", "space_group": "Pmn2_1", "share_of_atoms": 0.5, "formation_energy_eV_per_atom": -0.115, "structure_is_from": "the Materials Project"}, {"formula": "MoTe2", "space_group": "P6_3/mmc", "share_of_atoms": 0.25, "formation_energy_eV_per_atom": -0.306, "structure_is_from": "the Materials Project"}, {"formula": "WSe2", "space_group": "P6_3/mmc", "share_of_atoms": 0.25, "formation_energy_eV_per_atom": -0.614, "structure_is_from": "the Materials Project"}], "energy_above_that_mixture_meV_per_atom": 59}, "notes_on_the_results": {"notes": ["The values with spin–orbit coupling rest on a further run, with no atom moved. All the others leave it out. In our tests on six compounds, our DFT code and VASP differed by 0.01 eV per atom on average in the coupling's effect on the formation energy. The states at the Fermi level that it has with the coupling are averaged over about 0.1 eV, and the mesh of k-points doesn't resolve so few.", "With a gap as narrow as this crystal's, r²SCAN+rVV10 can put the wrong valley lowest, as it does in Ge.", "Through its 6 Te, each W shares edges with 6 W. Through its 6 Se, Mo shares edges with 6 Mo.", "The strongest bonds, judged by their lengths, form layers, and the shortest contact between those is Te–Se at 3.89 Å.", "Another structure of this formula, one from the Materials Project in space group P3m1, lies 4 meV per atom above the crystal, which counts as a tie, and has nearly the same volume.", "No lower state came from starting with parallel or opposed spins.", "The band gap is direct, at K.", "With spin–orbit coupling any gap is at most 0.01 eV.", "In r²SCAN+rVV10, a gap as narrow as this crystal's is often half the real one, or less."]}, "run_times": {"relaxation_and_ground_state": ["The learned potential PET-MAD, first guess at the structure, which DFT may not use (12 atoms): 17 s on 4 vCPUs (AMD EPYC).", "Our DFT code, r²SCAN+rVV10 single point, 9 runs (12 atoms): from 9 s (49 k-points, light settings) to 32 s (216 k-points) on 4 vCPUs (AMD EPYC), summing to 2.4 min.", "Our DFT code, r²SCAN+rVV10 single point, 3 runs (24 atoms, spin-polarised, light settings): from 16 s (49 k-points) to 31 s (48 k-points) on 16 vCPUs (AMD EPYC), summing to 64 s.", "Our DFT code, r²SCAN+rVV10 relaxation, 3 runs (12 atoms): from 11 s (81 k-points, 7 steps) to 14 s (242 k-points, 2 steps) on 16 vCPUs (AMD EPYC), summing to 37 s.", "Our DFT code, r²SCAN+rVV10 single point with band energies (12 atoms, 162 k-points, bands at 62 k-points): 15 s on 16 vCPUs (AMD EPYC).", "Our DFT code, r²SCAN+rVV10 single point with band energies (12 atoms, 162 k-points, bands at 4 k-points): 23 s on 4 vCPUs (AMD EPYC).", "Our DFT code, r²SCAN+rVV10+SOC single point with band energies (12 atoms, 49 k-points, bands at 8 k-points): 15 s on 16 vCPUs (AMD EPYC).", "Our DFT code, r²SCAN+rVV10+SOC single point with density of states (12 atoms, 162 k-points, 1,296-point k-mesh for the density of states): 4.2 min on 16 vCPUs (AMD EPYC).", "Together these used 1.9 vCPU-hours."]}}